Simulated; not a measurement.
{"formula": "La2ZnSnBi3", "space_group": "P-4m2", "property": "electric field gradients and quadrupole couplings", "method": {"name": "r²SCAN+rVV10", "program": "dft", "known_error": "In our tests on 74 crystals, 83 quadrupole couplings of various elements lay typically 10% from the measured ones, and within 25% four times in five, though small ones can be far off."}, "notes": ["The gradients are for atoms at rest. Vzz is the tensor's principal value of largest size. A coupling is the size of eQVzz/h, for the isotope's tabulated quadrupole moment Q (Stone, IAEA, INDC(NDS)-0833, 2021, and for Bi arXiv:2503.19488). A site's number counts its element's sites in the structure's order. The gradients are calculated with harder PAW data than usual, which can change the gradients at elements other than Bi by about a tenth.", "Spin–orbit coupling is left out, which can move the gradients at and beside Sn and Bi. In our tests it moved some heavy elements' by next to nothing, and Bi's in Bi₂Se₃ by over half."], "caution": "Some of these results are doubtful; see the notes after them.", "values": {"sites": {"La": {"Vzz_1e21_V_per_m2": -4.48, "asymmetry": 0.64, "isotope": "139La", "quadrupole_coupling_size_MHz": 22.3, "highest_NQR_line_MHz": 4.58}, "Zn": {"Vzz_1e21_V_per_m2": 1.24, "asymmetry": 0.0, "isotope": "67Zn", "quadrupole_coupling_size_MHz": 3.66, "highest_NQR_line_MHz": 1.1}, "Sn": {"Vzz_1e21_V_per_m2": -32.4, "asymmetry": 0.0}, "Bi1": {"Vzz_1e21_V_per_m2": -70.2, "asymmetry": 0.0, "Vzz_axis": "along c", "isotope": "209Bi", "quadrupole_coupling_size_MHz": 717, "highest_NQR_line_MHz": 119}, "Bi2": {"Vzz_1e21_V_per_m2": -55.6, "asymmetry": 0.67, "Vzz_axis": "at right angles to c", "isotope": "209Bi", "quadrupole_coupling_size_MHz": 567, "highest_NQR_line_MHz": 91.1}}}, "structure": {"cell": {"a": 4.548, "c": 10.096}, "sites": [["La", "2g", 0, 0.5, 0.2419], ["Zn", "1a", 0, 0, 0], ["Sn", "1c", 0.5, 0.5, 0.5], ["Bi", "1d", 0, 0, 0.5], ["Bi", "2g", 0, 0.5, 0.8454]], "relaxed_in": "r²SCAN+rVV10", "starting_structure": "a calculated one, made by putting other elements into a structure from the Materials Project or the Crystallography Open Database and relaxing it with the learned potential PET-OMat"}, "ground_state": {"method": "r²SCAN+rVV10", "program": "dft", "energy_above_hull_meV_per_atom": 46, "magnetic_order": "none"}, "notes_on_the_results": {"notes": ["By Löwdin's projections, Bi1's p orbital along the axis of Vzz holds 1.32 electrons, and the two across it 1.01 each on average; Bi2's p orbital along the axis of Vzz holds 1.35 electrons, and the two across it 1.24 each on average. These counts move charge from anions to cations, so they compare only between sites with like neighbours, and to about 0.03 electron. In our tests such counts followed large changes of a gradient, but not always those of about 10%.", "At La, Zn and Sn, a coarser mesh of k-points may change the gradient by up to a quarter, or by 0.04 × 10²¹ V/m² where it is small."]}, "run_times": {"this_property": ["r²SCAN+rVV10 single point with electric field gradients, 2 runs (7 atoms, 800 eV cutoff): 42 s (968 k-points) and 73 s (1,960 k-points) on 16 vCPUs (AMD EPYC).", "r²SCAN+rVV10 single point (7 atoms, 432 k-points): 49 s on 4 vCPUs (AMD EPYC).", "Together these used 34 vCPU-minutes."]}}